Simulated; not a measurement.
{"formula": "Tl2Mn2Br7", "space_group": "P-1", "property": "refractive index and optical absorption", "method": {"name": "r²SCAN+U+rVV10 by independent particles, moved to HSE06's gap, without excitons, local fields, phonons or spin–orbit coupling", "program": "dft", "known_error": "We have no test on magnets, and in our tests on 54 other crystals with direct gaps over 1.2 eV, it missed the refractive index measured below the gap by 3% on average."}, "notes": ["HSE06 can hold up moments and open a false gap in a compound that is really a metal, as many with one d electron or a mixed valence are.", "The onsets share the error of HSE06's gap. In our tests on 44 magnetic insulators of 3d metals, HSE06 missed the measured gap, mostly an edge of absorption, by 0.7 eV on average, and was usually too wide.", "The remaining notes are on the crystal's structure and ground state.", "In our tests on five chlorides and bromides, the gap in r²SCAN with a U was up to 1.5 eV too narrow.", "r²SCAN+U+rVV10 can choose the wrong magnetic order, or give one to a crystal that really has none."], "caution": "Some of these results are doubtful; see the notes after them.", "values": {"refractive_index_at_long_wavelengths": 2.53, "electronic_permittivity": 6.47, "refractive_index_at_589_nm": 2.35, "refractive_index_at_589_nm_by_polarisation": {"nearly perpendicular to the bc plane": 1.89, "at 31° from c": 2.13, "at 23° from b": 3.01}, "birefringence_at_long_wavelengths": 0.547, "birefringence_at_589_nm": 1.123, "abbe_number": null, "onset_of_direct_absorption_at_1_per_μm_eV": 0.87, "onset_above_band_gap_eV": 0.4, "onset_of_direct_absorption_at_10_per_μm_eV": 0.97, "direct_absorption_at_589_nm_per_μm": 18, "efficiency_of_an_ideal_solar_cell_0.5_μm_thick_by_direct_absorption_percent": 10.0}, "structure": {"cell": {"a": 5.54, "b": 9.053, "c": 13.543, "alpha": 97.43, "beta": 90.18, "gamma": 90.08}, "sites": [["Tl", "2i", 0.2448, 0.0117, 0.1647], ["Tl", "2i", 0.2498, 0.4158, 0.6654], ["Mn", "2i", 0.2499, 0.4342, 0.0899], ["Mn", "2i", 0.2524, 0.8845, 0.5609], ["Br", "2i", 0.2492, 0.0944, 0.4504], ["Br", "2i", 0.2491, 0.1631, 0.9918], ["Br", "2i", 0.2499, 0.5568, 0.9211], ["Br", "2i", 0.2504, 0.6263, 0.4809], ["Br", "2i", 0.2506, 0.3389, 0.26], ["Br", "2i", 0.2514, 0.7014, 0.1964], ["Br", "2i", 0.2518, 0.9791, 0.7435]], "relaxed_in": "r²SCAN+U+rVV10 (U = 1.7 eV on Mn)", "starting_structure": "a calculated one from the Alexandria database"}, "ground_state": {"method": "r²SCAN+U+rVV10", "program": "dft", "energy_above_hull_meV_per_atom": 86, "magnetic_order": "antiferromagnetic"}, "notes_on_the_results": {"notes": ["Every transition is moved up by 0.48 eV, which makes the least direct gap 0.86 eV, as in HSE06. The band gap in HSE06 is 0.47 eV, and without phonons nothing is absorbed between the two.", "The transition across r²SCAN+U+rVV10's least direct gap is weak: its Kane energy 2|p|²/m is 0.07 eV, as a mean over polarisations. That is summed over the 2 transitions within about 0.03 eV of the lowest. No transition at that point up to 3.0 eV higher has a mean Kane energy of 1 eV.", "Some polarisation reaches 1 per μm at 0.86 eV, and at 0.98 eV all of them do, a spread of 0.12 eV. The first polarisation lies at 13° from a and the last at 4° from c, 82° apart.", "Up to 8 eV, the mean ε₂, smoothed by 0.1 eV, has peaks of 5.9 at 1.0 eV, 3.4 at 2.1 eV and 5.7 at 6.1 eV.", "Light of 589 nm lies above the direct gap, so the index there is the real part of a complex one, which we haven't tested and which can change fast with the wavelength. The mean index doesn't rise from 656 nm to 486, where it is 2.35 and 1.81, so it has no Abbe number.", "The mean indices, the absorption, its onsets and the efficiency are from n and k averaged over the three principal polarisations, whose permittivities are the eigenvalues of the complex tensor. The electronic permittivity is the mean of those eigenvalues in the static limit, and so needn't be the mean index squared. At 589 nm the three polarisations have indices of 1.89, 2.13 and 3.02, and coefficients 4πk/λ of 5.3, 12 and 35 per μm. The onsets that are given for single polarisations are for linear ones, which needn't be these. Where the polarisations differ much, a real film or powder can be far from their mean, depending on its grains' size and orientation.", "Sunlight (AM1.5G) offers 66.8 mA/cm² above the band gap of 0.47 eV, of which a film 500 nm thick on a mirror, with no reflection at its front, absorbs 52.0 by direct transitions. With only the radiative loss of a perfect absorber with that gap, a film's efficiency would be 10.0%. That is as uncertain as the absorption near the edge.", "The shift exceeds the gap that it corrects, so the strength of the absorption near the edge is uncertain. Where that absorption is strong, the index is uncertain too, even at long wavelengths. In a magnet one shift for all transitions is crude, and those within an ion's own shell, which colour many such crystals, are missing. If p, d or f levels of Tl form a band edge, spin–orbit coupling mixes them, which can brighten a weak or forbidden transition, though not one that parity forbids, and can shrink the spread between polarisations.", "The remaining notes are on the crystal's structure and ground state.", "The crystal's relaxation began in space group C2/m with 11 atoms in the primitive cell, and didn't keep that symmetry.", "The ground state's band edges weren't searched for again with spin–orbit coupling, so its gap with that may be too wide."]}, "run_times": {"this_property": ["HSE06 single point with band energies, 3 runs (44 atoms, 4 k-points, bands at 7 k-points, spin-polarised): 2.6 to 2.9 min each on 32 vCPUs (Intel Xeon), summing to 8.3 min.", "PBEsol+U single point, 2 runs (44 atoms, 2 k-points, spin-polarised): 19 to 21 s each on 4 vCPUs (Intel Xeon).", "PBEsol+U search for the lowest filling of the orbitals (44 atoms, 2 k-points, spin-polarised, light settings): 71 s on 4 vCPUs (Intel Xeon).", "r²SCAN+U+rVV10 single point with independent-particle optics (44 atoms, 72 k-points, 484 bands, k·p interpolation between the k-points, spin-polarised): 11 min on 16 vCPUs (Intel Xeon).", "r²SCAN+U+rVV10 single point with independent-particle optics (44 atoms, 72 k-points, 1 k-point for the optics, 97 empty bands, spin-polarised): 4.0 min on 32 vCPUs (Intel Xeon).", "Together these used 9.6 vCPU-hours."]}}